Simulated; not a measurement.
{"formula": "CaCu2AgAl2", "space_group": "Cmmm", "property": "relaxed structure and formation energy", "method": {"name": "r²SCAN", "program": "dft", "known_error": "On alloys and other crystals with few anions or none in our tests, it missed measured formation enthalpies by 0.05 eV per atom and volumes by 1.5% on average. Its competing phases and elements may have used any of our builds. Put on one zero, their energies agreed within 0.13 meV per atom in nine of ten, but about one magnetic run in fifty ended in another state."}, "notes": ["A learned potential took the relaxation's first steps, and DFT finished it. No distortion of lower symmetry was looked for, except any that an order of spins or orbitals brings, so the crystal may be unstable against one.", "The hull is built from a list of measured and predicted phases of these elements, in the same method. Most of those were relaxed by a learned potential and then loosely by DFT, which in a few left the potential's cell as it was.", "In our tests the cohesive energies of 22 transition metals missed by 0.4 eV per atom on average, and a compound carries its elements' errors in proportion.", "The states at the Fermi level are averaged over about 0.1 eV.", "The formation energy is relative to fcc Ca, fcc Cu, fcc Ag and fcc Al.", "Our list of phases has no other structure of this formula, so none was compared."], "structure": {"cell": {"a": 5.131, "b": 9.854, "c": 4.089}, "sites": [["Ca", "2a", 0, 0, 0], ["Cu", "4f", 0.25, 0.25, 0.5], ["Ag", "2c", 0.5, 0, 0.5], ["Al", "4i", 0, 0.3125, 0]], "relaxed_in": "r²SCAN", "before_relaxation": {"source": "a calculated one from the Open Quantum Materials Database", "space_group": "Cmmm", "cell": {"a": 5.153, "b": 9.859, "c": 4.124}, "sites": [["Ca", "2a", 0, 0, 0], ["Cu", "4f", 0.25, 0.25, 0.5], ["Ag", "2c", 0.5, 0, 0.5], ["Al", "4i", 0, 0.3145, 0]]}}, "values": {"formation_energy_eV_per_atom": -0.287, "energy_above_hull_meV_per_atom": 47, "cohesive_energy_eV_per_atom": 3.61, "band_gap_eV": 0.0, "states_at_fermi_level_per_eV_per_atom": 0.25, "unenhanced_sommerfeld_coefficient_mJ_per_K2_per_mol_of_atoms": 0.59, "density_g_per_cm3": 5.29, "volume_Å3_per_atom": 17.23, "magnetic_order": "none", "dimensions_of_bonding": 3, "is_polar": false, "nearest_neighbours_Å": {"Cu–Al": 2.49, "Ag–Al": 2.76, "Ca–Al": 3.08}, "neighbours": {"Ca": "6 Al (2 at 3.08 and 4 at 3.16 Å), 4 Ag at 3.28 Å and 8 Cu at 3.45 Å", "Cu": "4 Al at 2.49 Å, 2 Cu at 2.57 Å, 2 Ag at 2.78 Å and 4 Ca at 3.45 Å [icosahedron]", "Ag": "4 Al at 2.76 Å, 4 Cu at 2.78 Å and 4 Ca at 3.28 Å", "Al": "4 Cu at 2.49 Å, 2 Ag at 2.76 Å, 2 Al at 2.85 Å and 3 Ca (1 at 3.08 and 2 at 3.16 Å)"}, "lowest_mixture_of_other_formulas": [{"formula": "CaCu6Al5", "space_group": "Fddd", "share_of_atoms": 0.667, "formation_energy_eV_per_atom": -0.342, "structure_is_by_analogy": true}, {"formula": "Ca2Ag3Al", "space_group": "P6_3/mmc", "share_of_atoms": 0.333, "formation_energy_eV_per_atom": -0.317, "structure_is_from": "Alexandria"}], "energy_above_that_mixture_meV_per_atom": 47}, "notes_on_the_results": {"notes": ["No lower state came from starting with parallel spins."]}, "run_times": {"relaxation_and_ground_state": ["The learned potential PET-MAD, first guess at the structure, which DFT may not use (6 atoms): 11 s on 4 vCPUs (Intel Xeon).", "r²SCAN single point, 5 runs (6 atoms): from 8 s (96 k-points, spin-polarised) to 15 s (864 k-points) on 4 vCPUs (AMD EPYC), summing to 57 s.", "r²SCAN relaxation, 2 runs (6 atoms, 5 steps): 8 s (441 k-points) and 10 s (864 k-points) on 16 vCPUs (AMD EPYC).", "r²SCAN single point with band energies (6 atoms, 420 k-points, bands at 335 k-points): 7 s on 16 vCPUs (AMD EPYC).", "Together these used 11 vCPU-minutes."]}}